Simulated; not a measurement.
{"formula": "Hf2Cu3Ga", "space_group": "Fmmm", "property": "optical response and colour of a metal", "method": {"name": "r²SCAN", "program": "dft", "known_error": "In our tests on 21 metals, its reflectance near 633 nm missed the measured one by 4 percentage points in the median, but by 19 to 28 in copper, TiN and AuAl₂, and in an earlier test by 38 in VN."}, "notes": ["The spectrum is that of independent particles, without local fields or spin–orbit coupling. The free electrons' damping isn't calculated, but taken as 0.1 eV. The transitions between bands are smeared by 0.1 eV, and their lifetimes, which would smooth peaks and dips, are left out.", "A reflectance is a flat surface's at normal incidence, and the colour is that of its mirror reflection in daylight. They and ε are means over polarisations. The film is free-standing and has that mean ε, and the sunlight is AM1.5G. The sphere is far smaller than the wavelength, and a value for a range is a mean over photon energy.", "r²SCAN puts the filled d bands of Cu too high, so any transitions from them begin too low, in a true metal by some tenths of an eV.", "The lowest plasmon is taken as the first energy at which ε₁ rises through zero with an ε₂ under 2, or under 5 if that zero is sharp. The strongest peak of energy loss can lie far higher. Over 8 eV ε₁ often grazes zero, so the plasmon can be many eV wide, and another zero could have counted. Its energy hasn't been tested against measurement."], "structure": {"cell": {"a": 6.04, "b": 8.428, "c": 14.607}, "sites": [["Hf", "8f", 0.25, 0.25, 0.25], ["Hf", "8g", 0.2441, 0, 0], ["Cu", "8i", 0, 0, 0.1661], ["Cu", "16m", 0, 0.2497, 0.417], ["Ga", "8i", 0, 0, 0.3336]], "relaxed_in": "r²SCAN", "starting_structure": "a calculated one from the Alexandria database"}, "values": {"unscreened_plasma_energy_of_free_electrons_eV": 4.74, "least_unscreened_plasma_energy_over_polarisations_eV": 3.72, "polarisation_of_plasmon_and_onset": "along a", "lowest_plasmon_eV": 15.6, "interband_onset_eV": null, "reflectance_percent": {"450 nm": 43, "550 nm": 53, "633 nm": 56, "650 nm": 57}, "permittivity_at_633_nm": {"ε1": -4.2, "ε2": 17}, "interband_ε2": {"0.5 eV": 55, "0.75 eV": 29, "1 eV": 24, "1.25 eV": 20, "1.5 eV": 18, "2 eV": 16, "3 eV": 10, "5 eV": 9.6}, "plasmonic_quality_−ε1/ε2_at_633_nm": 0.24, "colour_CIELAB": {"L*": 78, "a*": -1, "b*": 10, "C*": 10}, "sunlight_absorbed_by_an_opaque_piece_percent": 42, "daylight_through_a_10_nm_film_percent": 30, "width_of_hyperbolic_range_eV": 0.0, "absorption_of_a_small_sphere_in_water_um2_per_um3": {"400 to 700 nm": 18, "700 to 1350 nm": 6.9}, "mean_interband_ε2_from_800_to_2500_nm": 26}, "ground_state": {"method": "r²SCAN", "program": "dft", "energy_above_hull_meV_per_atom": 70, "magnetic_order": "none"}, "notes_on_the_results": {"notes": ["The free electrons' plasma energy is 4.74 eV (6.2 along a, 3.9 along b and 3.7 along c). The plasmon is given for light polarised along a, where the crystal conducts best. That polarisation's ε₁ first rises through zero at 3.97 eV, but with an ε₂ of 8.0 that is too damped to count as a plasmon. The lowest zero that is sharp, or has little loss, is the plasmon at 15.60 eV.", "Up to 8 eV, the mean ε₂ of the transitions between bands has a local peak of 12 at 3.4 eV. For light polarised along a, the ε₂ of the transitions between bands is already over 1 at 0.3 eV, the lowest energy that is looked at, so no onset is given. A clear window, in which it stays under 1 just above the plasmon, is looked for only where the plasmon lies under 5 eV.", "At 633 nm, by axis, ε is −15 + 19i along a, 1.4 + 17i along b and 0.66 + 16i along c. Depending on the polarisation, it reflects 70% along a, 50% along b and 49% along c, a contrast of 21 points.", "Between 0.5 and 5 eV, a small sphere of it in water absorbs with its most prominent peak at 1.56 eV, where its cross-section for each volume is 9.7 μm² per μm³ and ε is 0.46 + 12i for the polarisation that absorbs most. By 5 eV that cross-section has risen further, to 48. The sphere's plasmon needs ε₁ near −3.5 and a small ε₂.", "From 1.55 eV to 3.96 eV, ε₁ is negative for one polarisation and positive for another, and that is the widest of several such stretches. But to count as hyperbolic it has to be larger in size than ε₂ in both, and no such range is 0.05 eV wide. Within that stretch it comes nearest at 2.85 eV, where ε is −3.9 + 8.8i along a, 4.3 + 9.8i along b and 4.5 + 10i along c."]}, "run_times": {"this_property": ["r²SCAN single point with independent-particle optics (12 atoms, 300 k-points, 150-point k-mesh for the optics, 203 bands, k·p interpolation between the k-points): 2.9 min on 4 vCPUs (Intel Xeon)."]}}